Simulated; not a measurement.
{"material": "amorphous LaAlO₃", "defect": "interstitial Cl", "method": "These results are calculated by density functional theory, in the hybrid HSE06 unless a key names another functional. The film is modelled by 6 periodic cells, with no surface, which were chosen from 8 for a low energy and a wide gap. First the learned potential PET-MAD-S 1.6 quenched them from the melt at about 60 K/ps, with springs to keep hot anions from pairing. r²SCAN then aged each by keeping whichever of over 100 local disturbances lowered it, and r²SCAN+rVV10 relaxed it to zero stress. Plain r²SCAN then relaxed its atoms once more. Each site is a random hollow of a cell. The film only relaxes about the defect, and isn't melted or annealed with it, so an impurity that was there during growth may be bonded otherwise. The search can move the defect by a bond or more, and to another place at each charge. Our plane-wave PAW DFT code relaxed each charge at fixed volume and spin, first in r²SCAN (500 eV) from distorted starts and from the neighbouring charges' structures, and then in HSE06 (450 eV) from the best of those, and at some sites also from the bond that two holes make in the cell with nothing added, at the k-point (¼, ¼, ¼), with Γ too for the band edges. Spin–orbit coupling and zero-point motion are left out. Charged cells have Kumagai and Oba's correction, and vertical levels that of Gake et al., both in our own code, with the film's dielectric constants from perturbation theory in r²SCAN, at Γ in one to three of its cells. A carrier that is trapped away from the defect gets a point charge of its own, even in a neutral cell. Where such a neutral has one pair and no spin, the defect's point charge is shifted by the dipole of the ions' moves. With a distant carrier the correction is rough, and can be off by more than the error stated below.", "known_error": "In our tests, mostly on vacancies, H and main-group guests in oxides and nitrides, a site's thermodynamic level in HSE06 moved by 0.05 eV in VASP at the same structures (root mean square), by 0.2 in a cell four times as large, and by 0.2 with 60% more starts, which moved a mean of six sites by 0.1. Most hardly moved, and a few by 1 eV or more. Those starts moved HSE06's vertical levels by 0.4 eV, and formation energies in both HSE06 and r²SCAN by 0.2, apart from two sites in Si₃N₄. Where we compared them, HSE06's gaps of such cells lay from about 1.5 eV under measured ones (SiO₂ and AlN) to about 1 over (Nb₂O₅), so whether a level near an edge is in a real film's gap isn't settled.", "check_against_measurements": "In HSE06, eleven vertical levels in amorphous oxides were 0.9 eV from measured absorption, photoemission and detrapping energies (root mean square), which misses our bar of 0.6, though an absorption also has the attraction that these leave out. The error in a change was 1.2 eV, against 2.1 for predicting none. HSE06's thermodynamic levels in two silicate glasses failed against redox potentials in melts: under 80% of pairs were in order, and changes were worse than predicting none. A melt compensates each charge and these cells don't, and the errors follow the defect's charge, by about 1 eV for each unit.", "definitions": "A level is the Fermi level at which two relaxed charges are equal in energy, whatever barrier lies between them. A vertical level keeps the atoms of its first charge, and has no attraction between electron and hole. Each method's edges are its own highest filled and lowest empty levels of the same cell with nothing added. They can be tail states, and they and the film's own traps can lie on the miscoordinated atoms that a fast quench leaves. U is the level at which a charge gains an electron less that at which it loses one. It is given only at sites where every carrier is on or beside the defect, so its mean needn't be the difference of the mean levels. A carrier counts as spread if under about half of it lies in a sphere of 15 atoms' volume. So small a cell can't hold a shallow, hydrogen-like state. A state with no unpaired electron is spin-restricted. Each method has its own state of each charge, which is the lowest that it found before any correction, except that one with a spread carrier has to be 0.7 eV lower to count, and one with a carrier trapped elsewhere 0.5 eV. Charges that weren't tried can be lower, as the film itself can trap further carriers. A bond is any contact within 0.45 Å of the covalent radii's sum that no third atom bridges at over 80°. But two cations, or two anions, that have two N or O neighbours in common count as bonded only if they share a filled orbital near the gap. Formation energies have the Fermi level at the method's own valence edge, and exchange atoms with Cl₂ molecules. They leave out what the glass itself gained, where undoing the defect shows a gain. An atom's spin or share is that in its Voronoi cell. Where a state lists contacts between the film's cations, two that have an N or O neighbour in common appear only if they share a filled orbital near the gap. A real bond can be missing from that list.", "charges_tried": ["+1", "0", "−1"], "site": "5 of 6", "place_angstrom": [10.58, 2.36, 5.97], "the_host_cells_atoms_by_number_of_bonds_in_r2scan": {"Al": {"4": 17, "5": 4}, "La": {"5": 2, "6": 3, "7": 13, "8": 3}, "O": {"3": 23, "4": 38, "5": 2}}, "structure_before_relaxing_made_from_the_r2scan_host": {"lattice_angstrom": [[12.096, -0.073, 0.108], [-0.079, 11.02, -0.047], [0.104, -0.046, 11.244]], "positions_angstrom": {"Al1": [0.77, 8.32, 5.55], "Al2": [2.89, 8.77, 4.11], "Al3": [4.6, 5.72, 1.09], "Al4": [5.71, 1.34, 2.55], "Al5": [9.34, 0.6, 2.74], "Al6": [5.94, 9.63, 8.11], "Al7": [11.64, 0.06, 6.78], "Al8": [9.26, 5.46, 4.61], "Al9": [7.1, 4.08, 8.03], "Al10": [11.42, 5.72, 6.35], "Al11": [1.93, 6.3, 7.54], "Al12": [6.08, 7.78, 10.46], "Al13": [5.08, 6.49, 6.6], "Al14": [11.59, 6.5, 3.32], "Al15": [3.02, 8.82, 7.15], "Al16": [7.51, 5.33, 10.33], "Al17": [8.92, 10.6, 7.87], "Al18": [7.37, 9.77, 1.69], "Al19": [12.08, 1.27, 9.54], "Al20": [9.85, -0.16, 10.96], "Al21": [2.77, 9.16, 10.23], "La22": [2.31, 1.0, 4.18], "La23": [10.64, 4.57, 9.66], "La24": [2.7, 2.01, 0.45], "La25": [9.86, 9.1, 4.39], "La26": [9.48, 7.28, 0.85], "La27": [8.74, 2.22, 5.39], "La28": [1.43, 6.04, 11.43], "La29": [11.6, 3.18, 2.11], "La30": [7.63, 3.83, 2.19], "La31": [2.76, 5.39, 3.71], "La32": [8.23, 7.25, 7.61], "La33": [3.66, 0.78, 8.26], "La34": [4.22, 4.38, 9.4], "La35": [6.47, 6.92, 3.92], "La36": [6.75, 1.45, 10.27], "La37": [4.19, 9.48, 1.5], "La38": [0.3, 10.07, 1.31], "La39": [5.9, 10.49, 5.09], "La40": [1.32, 3.11, 7.17], "La41": [5.02, 3.24, 5.57], "La42": [11.62, 8.39, 9.1], "O43": [11.49, 2.68, 8.63], "O44": [7.3, 10.29, 7.16], "O45": [4.6, 9.65, 7.0], "O46": [2.32, 9.49, 5.63], "O47": [11.35, 8.01, 2.48], "O48": [9.45, 2.34, 2.91], "O49": [8.75, 7.04, 5.16], "O50": [3.62, 3.14, 7.52], "O51": [7.16, 2.69, 7.01], "O52": [4.24, 8.27, 10.6], "O53": [6.11, 10.66, 2.53], "O54": [11.71, 9.58, 5.78], "O55": [2.76, 3.28, 4.66], "O56": [4.47, 2.16, 10.04], "O57": [4.62, 8.75, 3.91], "O58": [11.27, 0.91, 11.1], "O59": [-0.23, -0.1, 8.42], "O60": [3.54, 6.91, 1.84], "O61": [8.41, 5.06, 8.61], "O62": [12.29, 3.92, 11.41], "O63": [4.32, 0.97, 5.65], "O64": [11.53, 6.98, 5.07], "O65": [2.51, 9.65, 8.6], "O66": [7.77, 4.57, 4.43], "O67": [1.98, 5.44, 9.04], "O68": [6.65, 3.78, 9.73], "O69": [1.1, 1.65, 2.17], "O70": [12.77, 1.2, 6.09], "O71": [11.29, 6.51, 10.73], "O72": [5.56, -0.17, 9.3], "O73": [1.31, 8.35, 10.8], "O74": [10.83, -0.25, 2.89], "O75": [5.66, 6.04, -0.34], "O76": [2.19, 9.79, 2.88], "O77": [5.73, 5.24, 2.34], "O78": [1.04, 5.3, 6.37], "O79": [2.63, 10.62, 0.06], "O80": [8.4, 11.07, 4.15], "O81": [8.85, 0.26, 9.56], "O82": [6.43, 9.0, 0.47], "O83": [10.46, 9.27, 11.1], "O84": [8.1, 8.48, 2.64], "O85": [10.34, 4.51, 5.63], "O86": [10.87, 6.28, 7.9], "O87": [10.03, 5.63, 3.01], "O88": [1.72, 1.71, 9.43], "O89": [9.61, 9.0, 7.96], "O90": [6.29, 7.61, 6.07], "O91": [1.84, 7.41, 4.37], "O92": [8.64, 4.79, 0.24], "O93": [3.54, 7.05, 7.26], "O94": [5.81, 5.16, 7.52], "O95": [4.0, 1.18, 2.36], "O96": [3.38, 4.54, 0.5], "O97": [6.25, 8.08, 8.74], "O98": [9.91, 0.51, 6.69], "O99": [7.94, 7.06, 10.34], "O100": [1.18, 7.84, 7.22], "O101": [4.66, 5.67, 5.09], "O102": [8.62, 0.02, 1.17], "O103": [6.44, 2.14, 1.2], "O104": [12.73, 5.33, 2.68], "O105": [6.43, 2.05, 4.0], "Cl106": [10.58, 2.36, 5.97]}}, "gap_in_hse06_ev": 5.19, "gap_in_r2scan_ev": 4.09, "levels": [{"charges": "+1/0", "above_valence_edge_in_hse06_ev": 1.78, "below_conduction_edge_in_hse06_ev": 3.42, "above_valence_edge_in_r2scan_ev": 0.77, "notes_on_hse06": ["Here a carrier lies mainly on the film's atoms beyond the defect's first neighbours at charge +1, in a trap that the film has anyway or that the defect made."]}, {"charges": "0/−1", "above_valence_edge_in_hse06_ev": 0.73, "below_conduction_edge_in_hse06_ev": 4.46, "above_valence_edge_in_r2scan_ev": -0.02}, {"charges": "+1/−1", "above_valence_edge_in_hse06_ev": 1.26, "below_conduction_edge_in_hse06_ev": 3.94, "above_valence_edge_in_r2scan_ev": 0.38, "notes_on_hse06": ["Here a carrier lies mainly on the film's atoms beyond the defect's first neighbours at charge +1, in a trap that the film has anyway or that the defect made."]}], "vertical_levels": [{"from_charge": "0", "to_charge": "−1", "above_valence_edge_in_hse06_ev": 2.55, "below_conduction_edge_in_hse06_ev": 2.65}], "states_in_hse06": [{"charge": "+1", "unpaired_electrons": 0, "carriers": "some trapped elsewhere in the film", "lowest_of_the_charges_tried_at_fermi_levels": "below 1.26 eV", "formation_energy_in_hse06_ev": -1.43, "formation_energy_in_r2scan_ev": -0.8, "correction_included_in_hse06_ev": 0.36, "bonds_of_the_added_Cl": "La at 2.87, La at 2.94, La at 2.98, La at 3.04 Å", "new_bonds_between_anions": ["O52–O60 at 1.46 Å"], "trapped_pairs": [{"what": "two holes, in a new bond", "mainly_on": [{"atom": "O52", "from_the_added_atom_angstrom": 8.5, "bonds": "O at 1.46, Al at 1.86, La at 2.60 Å"}, {"atom": "O60", "from_the_added_atom_angstrom": 7.2, "bonds": "O at 1.46, Al at 1.85, La at 2.55, La at 2.82 Å"}]}], "other_minima": [{"uncorrected_energy_over_this_in_hse06_ev": 0.9, "unpaired_electrons": 0, "carriers": "on or beside the defect"}, {"uncorrected_energy_over_this_in_hse06_ev": 1.07, "unpaired_electrons": 2}, {"uncorrected_energy_over_this_in_hse06_ev": 1.07, "unpaired_electrons": 0, "carriers": "on or beside the defect"}], "unpaired_electrons_tried_in_either_method": [0, 2], "starts": {"HSE06": 4, "r²SCAN": 22}, "largest_force_ev_per_angstrom": 0.044, "relaxed_positions_of_atoms_that_moved_over_0.15_angstrom": {"Al3": [4.64, 5.88, 0.79], "Al7": [11.85, -0.01, 6.94], "Al8": [9.33, 5.7, 4.5], "Al12": [6.62, 7.79, 10.49], "Al14": [11.99, 6.66, 3.42], "Al21": [2.5, 9.21, 10.3], "La25": [9.95, 9.27, 4.44], "La26": [9.68, 7.25, 1.09], "La27": [9.02, 2.25, 5.45], "La28": [1.37, 5.99, 11.3], "La31": [2.99, 5.26, 3.5], "La32": [8.28, 7.23, 7.43], "La37": [4.16, 9.81, 1.5], "La40": [1.23, 3.11, 7.36], "La42": [11.47, 8.31, 9.17], "O46": [2.41, 9.25, 5.63], "O47": [11.45, 8.14, 2.61], "O48": [9.34, 2.45, 2.84], "O49": [8.78, 7.28, 5.07], "O51": [7.32, 2.78, 6.91], "O52": [3.9, 8.09, 10.8], "O55": [3.05, 3.28, 4.36], "O57": [4.51, 8.62, 3.68], "O59": [-0.28, -0.22, 8.58], "O60": [3.61, 7.42, 0.81], "O65": [2.64, 9.55, 8.65], "O66": [7.77, 5.0, 4.08], "O70": [13.36, 0.89, 6.64], "O73": [1.1, 8.39, 10.83], "O75": [5.82, 6.14, -0.48], "O77": [5.35, 5.56, 2.31], "O85": [10.01, 4.75, 5.81], "O87": [10.37, 5.72, 3.07], "O91": [1.66, 7.39, 4.11], "O96": [3.4, 4.7, 0.41], "O97": [6.44, 8.18, 8.82], "O98": [10.09, 0.49, 6.72], "O99": [8.2, 7.04, 10.49], "O103": [6.31, 2.16, 1.11], "O104": [12.95, 5.41, 2.54], "O105": [6.38, 2.31, 3.83], "Cl106": [11.88, 2.66, 4.9]}}, {"charge": "0", "unpaired_electrons": 1, "carriers": "on or beside the defect", "formation_energy_in_hse06_ev": 0.35, "formation_energy_in_r2scan_ev": -0.03, "bonds_of_the_added_Cl": "La at 3.04, La at 3.05, La at 3.05, La at 3.08 Å", "atoms_with_most_spin": [{"atom": "O70", "spin": 0.69, "from_the_added_atom_angstrom": 2.4, "bonds": "Al at 1.83, La at 2.47, La at 2.71 Å"}, {"atom": "Cl106", "spin": 0.26}], "other_minima": [{"uncorrected_energy_over_this_in_hse06_ev": -0.24, "unpaired_electrons": 1, "carriers": "some trapped elsewhere in the film"}], "unpaired_electrons_tried_in_either_method": [1], "starts": {"HSE06": 3, "r²SCAN": 17}, "largest_force_ev_per_angstrom": 0.022, "relaxed_positions_of_atoms_that_moved_over_0.15_angstrom": {"Al7": [11.63, -0.06, 6.93], "La22": [2.42, 1.08, 4.09], "La40": [1.26, 3.22, 7.49], "O55": [3.09, 3.27, 4.29], "O66": [7.71, 4.73, 4.34], "O70": [13.09, 0.95, 6.5], "O85": [10.15, 4.64, 5.75], "Cl106": [11.93, 2.4, 5.03]}}, {"charge": "−1", "unpaired_electrons": 0, "lowest_of_the_charges_tried_at_fermi_levels": "above 1.26 eV", "formation_energy_in_hse06_ev": 1.08, "formation_energy_in_r2scan_ev": -0.05, "correction_included_in_hse06_ev": -0.05, "bonds_of_the_added_Cl": "La at 2.88, La at 2.99, La at 3.03, La at 3.06 Å", "unpaired_electrons_tried_in_either_method": [0], "starts": {"HSE06": 1, "r²SCAN": 9}, "largest_force_ev_per_angstrom": 0.041, "relaxed_positions_of_atoms_that_moved_over_0.15_angstrom": {"Al7": [11.84, -0.01, 6.95], "Al8": [9.21, 5.61, 4.6], "La27": [9.0, 2.25, 5.44], "La29": [11.6, 3.01, 1.99], "La40": [1.23, 3.12, 7.37], "O49": [8.74, 7.22, 5.14], "O51": [7.34, 2.77, 6.95], "O55": [3.08, 3.23, 4.3], "O59": [-0.27, -0.17, 8.61], "O66": [7.69, 4.79, 4.32], "O69": [1.15, 1.54, 2.04], "O70": [13.33, 0.9, 6.65], "O77": [5.77, 5.34, 2.23], "O85": [10.08, 4.7, 5.81], "O95": [4.01, 1.02, 2.33], "O98": [10.09, 0.52, 6.76], "O99": [7.92, 7.08, 10.51], "Cl106": [11.9, 2.63, 4.83]}}]}